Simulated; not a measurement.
{"formula": "NaCaScF6", "space_group": "P4_2nm", "property": "Bader charges", "method": {"name": "r²SCAN, with Bader's analysis of the density", "program": "our DFT code", "known_error": "In our tests on over 100 crystals, our DFT code's and VASP's mean charges of an element differed by 0.01 e in the median, and by about 0.3 e at most, in perchlorates, where our DFT code's match a calculation with all the electrons."}, "notes": ["A Bader charge is not an oxidation state: in a salt it's usually smaller, and in an alloy it also counts how the atoms share the space.", "Our own script averages the atoms' charges, and gives any maximum of the density on a bond between two like atoms of a non-metal or metalloid to those atoms.", "The remaining notes are on the crystal's structure and ground state.", "The gap of a halide in r²SCAN is typically 25 to 35% too narrow, by our tests."], "values": {"mean_charges_e": {"Na": 0.91, "Ca": 1.69, "Sc": 2.26, "F": -0.81}, "mean_basin_volumes_Å3": {"Na": 8.2, "Ca": 11.9, "Sc": 8.2, "F": 16.9}}, "structure": {"cell": {"a": 5.051, "c": 10.167}, "sites": [["Na", "2a", 0, 0, 0], ["Ca", "2a", 0, 0, 0.3312], ["Sc", "2a", 0, 0, 0.6656], ["F", "4c", 0.1846, 0.1846, 0.5143], ["F", "4c", 0.1884, 0.1884, 0.8145], ["F", "4c", 0.2165, 0.2165, 0.1695]], "relaxed_in": "r²SCAN", "starting_structure": "a calculated one from the Alexandria database"}, "ground_state": {"method": "r²SCAN", "program": "our DFT code", "energy_above_hull_meV_per_atom": 25, "magnetic_order": "none"}, "run_times": {"this_property": ["Our DFT code, r²SCAN single point with Bader charges (18 atoms, 144 k-points): 45 s on 4 vCPUs (Intel Xeon)."]}}